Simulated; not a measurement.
{"formula": "AcSb", "space_group": "Fm-3m", "property": "relaxed structure and formation energy", "method": {"name": "r²SCAN+rVV10", "program": "dft", "known_error": "On compounds with a large volume per atom in our tests, it missed measured formation enthalpies by 0.06 eV per atom and volumes by 1.7% on average."}, "notes": ["A learned potential took the relaxation's first steps, and DFT finished it. No distortion of lower symmetry was looked for, except any that an order of spins or orbitals brings, so the crystal may be unstable against one.", "The values with spin–orbit coupling rest on a further run, with no atom moved. All the others leave it out.", "The hull is built from a list of measured and predicted phases of these elements, in the same method. Most of those were relaxed by a learned potential and then loosely by DFT, which in a few left the potential's cell as it was.", "The formation energy is relative to fcc Ac and rhombohedral Sb.", "Our list of phases has no other structure of this formula, so none was compared.", "Actinium has no stable isotope, so this crystal is radioactive."], "caution": "Some of these results are doubtful; see the notes after them.", "values": {"formation_energy_eV_per_atom": -1.499, "energy_above_hull_meV_per_atom": 0, "cohesive_energy_eV_per_atom": 4.82, "band_gap_eV": 0.0, "states_at_fermi_level_per_eV_per_atom": 0.02, "unenhanced_sommerfeld_coefficient_mJ_per_K2_per_mol_of_atoms": 0.05, "density_g_per_cm3": 7.46, "volume_Å3_per_atom": 38.83, "magnetic_order": "none", "formation_energy_with_spin_orbit_eV_per_atom": -1.502, "band_gap_with_spin_orbit_eV": 0.0, "states_at_fermi_level_with_spin_orbit_per_eV_per_atom": 0.04, "dimensions_of_bonding": 3, "is_polar": false, "nearest_neighbours_Å": {"Ac–Sb": 3.39}, "neighbours": {"Ac": "6 Sb at 3.39 Å [octahedron]", "Sb": "6 Ac at 3.39 Å [octahedron]"}, "lowest_mixture_of_other_formulas": [{"formula": "Ac4Sb3", "space_group": "I-43d", "share_of_atoms": 0.7, "formation_energy_eV_per_atom": -1.238, "structure_is_by_analogy": true}, {"formula": "AcSb2", "space_group": "Cmce", "share_of_atoms": 0.3, "formation_energy_eV_per_atom": -1.006, "structure_is_by_analogy": true}], "energy_above_that_mixture_meV_per_atom": -331}, "structure": {"cell": {"a": 6.773}, "sites": [["Ac", "4a", 0, 0, 0], ["Sb", "4b", 0.5, 0.5, 0.5]], "relaxed_in": "r²SCAN+rVV10", "before_relaxation": {"source": "a calculated one, made by putting other elements into a structure from the Materials Project or the Crystallography Open Database and relaxing it with the learned potential PET-OMat", "space_group": "Fm-3m", "cell": {"a": 6.791}, "sites": [["Ac", "4a", 0, 0, 0], ["Sb", "4b", 0.5, 0.5, 0.5]]}}, "notes_on_the_results": {"notes": ["The states at the Fermi level are averaged over about 0.1 eV. The mesh of k-points doesn't resolve so few, so they and the Sommerfeld coefficient are only rough.", "The relaxed crystal is itself among the listed phases, one built by analogy with a form of LaSb.", "No lower state came from starting with parallel spins.", "Any gap is under 0.05 eV, as the valence and conduction bands touch or nearly do. They are at most 0.04 eV apart.", "With spin–orbit coupling it has no gap, as the valence and conduction bands overlap by at least 0.20 eV.", "Its bands, in r²SCAN+rVV10, touch or overlap only slightly, and that functional can close a real gap."]}, "run_times": {"relaxation_and_ground_state": ["r²SCAN+rVV10 single point, 4 runs (2 atoms): from 2 s (9×9×9 k-mesh, light settings) to 10 s (9×9×9 k-mesh, spin-polarised, light settings) on 4 vCPUs (Intel Xeon), summing to 28 s.", "r²SCAN+rVV10 relaxation, 2 runs (2 atoms): 12 s (6×6×6 k-mesh, 6 steps) and 21 s (14×14×14 k-mesh, 2 steps) on 4 vCPUs.", "r²SCAN+rVV10 relaxation (2 atoms, 11×11×11 k-mesh, 4 steps): 7 s on 16 vCPUs (Intel Xeon).", "r²SCAN+rVV10 single point with band energies, 3 runs (2 atoms, 8×8×8 k-mesh): from 5 s (bands at 11 k-points) to 18 s (bands at 298 k-points) on 4 vCPUs (Intel Xeon), summing to 34 s.", "r²SCAN+rVV10 single point with density of states (2 atoms, 12×12×12 k-mesh): 5 s on 4 vCPUs (AMD EPYC 9R45).", "r²SCAN+rVV10+SOC single point with density of states (2 atoms, 12×12×12 k-mesh): 34 s on 4 vCPUs (Intel Xeon 6975P-C).", "r²SCAN+rVV10+SOC single point with band energies (2 atoms, 12×12×12 k-mesh, bands at 8 k-points): 24 s on 4 vCPUs (Intel Xeon 6975P-C).", "Together these used 12 vCPU-minutes."]}}